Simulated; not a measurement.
{"formula": "MgFeSnO4", "space_group": "Imma", "property": "band gap", "method": {"name": "HSE06, without phonons or spin–orbit coupling, but for the values that name the coupling", "program": "dft", "known_error": "In our tests on 44 magnetic insulators of 3d metals, HSE06 missed the measured gap, mostly an edge of absorption, by 0.7 eV on average, and was usually too wide."}, "notes": ["Those differ slightly, which adds to the error of any difference between the runs, and can by itself fail a check.", "Whether the gap is direct is judged in the zone of the magnetic cell, which is twice as large as the crystal's primitive cell and folds its bands.", "That is with the moments along c, and is only an estimate, since a magnet's band edges may be other states in the two methods.", "The remaining notes are on the crystal's structure and ground state.", "r²SCAN+U can choose the wrong magnetic order, or give one to a crystal that really has none."], "caution": "The crystal's structure or ground state is in some doubt; see the notes after the results.", "values": {"band_gap_eV": 1.51, "gap_type": "direct", "least_direct_gap_eV": 1.51, "band_gap_with_spin_orbit_eV": 1.51, "sizes_of_the_largest_moments_within_atomic_spheres_μB": {"Fe": 3.48}}, "structure": {"cell": {"a": 6.016, "b": 6.254, "c": 8.827}, "sites": [["Mg", "4e", 0, 0.25, 0.6385], ["Fe", "4c", 0.25, 0.25, 0.25], ["Sn", "4a", 0, 0, 0], ["O", "8h", 0, 0.011, 0.2311], ["O", "8i", 0.2334, 0.25, 0.9997]], "relaxed_in": "r²SCAN+U (U = 2.5 eV on Fe)", "starting_structure": "a calculated one from the Alexandria database"}, "ground_state": {"method": "r²SCAN+U", "program": "dft", "energy_above_hull_meV_per_atom": 20, "band_gap_eV": 1.07, "band_gap_with_spin_orbit_eV": 1.08, "magnetic_order": "antiferromagnetic"}, "notes_on_the_results": {"notes": ["Spin–orbit coupling doesn't change the gap in r²SCAN+U on this structure, and so is taken not to change HSE06's.", "The remaining notes are on the crystal's structure and ground state.", "The lowest calculated mixture of competing phases rests on the fitted energy of Fe, with which that metal's compounds are usually off by 0.1 eV for each of its atoms, and seldom by over 0.3. Alloys and other metal-rich compounds of Fe are left out in r²SCAN+U, and one of them might lower the mixture."]}, "run_times": {"this_property": ["HSE06 single point with band energies (28 atoms, 24 k-points, bands at 4 k-points, spin-polarised): 72 s on 16 vCPUs (AMD EPYC).", "PBEsol+U single point, 2 runs (28 atoms, 8 k-points, spin-polarised): 12 to 13 s each on 4 vCPUs (AMD EPYC).", "PBEsol+U search for the lowest filling of the orbitals (28 atoms, 8 k-points, spin-polarised, light settings): 48 s on 4 vCPUs (AMD EPYC).", "HSE06 single point with band energies (28 atoms, 24 k-points, bands at 4 k-points, spin-polarised): 6.8 min on 16 vCPUs (AMD EPYC).", "Together these used 2.2 vCPU-hours."]}}